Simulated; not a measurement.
{"formula": "LiRaGaF6", "space_group": "P312", "property": "spin–orbit splittings at the band edges", "method": {"name": "r²SCAN with spin–orbit coupling", "program": "dft", "known_error": "In our tests on 11 semiconductors with no atom heavier than tellurium, r²SCAN's split-off energies were typically 5% under the measured ones (in Carrier and Wei, arXiv:cond-mat/0403409), while its gaps are usually too narrow, and its spin splittings have had only one test against measurement (Sakano et al., arXiv:1205.3005)."}, "notes": ["The bands, and so the gap, were made self-consistent with spin–orbit coupling, with no atom moved.", "Coordinates of k are in the reciprocal axes of the conventional cell.", "The remaining notes are on the crystal's structure and ground state.", "Nearly all the compounds of Ra from which the hull is built are copies of like elements' compounds, so a missing competing phase is likelier than usual.", "The gap of a halide in r²SCAN is typically 25 to 35% too narrow, by our tests.", "With spin–orbit coupling a gap in r²SCAN is usually too narrow, so it needn't be nearer the real one than the gap without."], "structure": {"cell": {"a": 5.251, "c": 5.695}, "sites": [["Li", "1a", 0, 0, 0], ["Ra", "1d", "1/3", "2/3", 0.5], ["Ga", "1e", "2/3", "1/3", 0], ["F", "6l", 0.352, 0.0642, 0.8067]], "relaxed_in": "r²SCAN", "starting_structure": "a guess, made by putting other elements into another crystal's structure, with its cell estimated from like compounds, by learned potentials and a fit to DFT's volumes"}, "values": {"r²SCAN_gap_without_the_coupling_eV": 6.85, "r²SCAN_gap_with_the_coupling_eV": 6.73, "valence_top_at": "near k = (0.27, −0.13, 0.11)", "conduction_bottom_at": "Γ", "valence_spin_splitting_meV": 34, "conduction_spin_splitting_meV": 0, "conduction_spin_splitting_coefficient_α_eV_Å": "under 0.05"}, "ground_state": {"method": "r²SCAN", "program": "dft", "energy_above_hull_meV_per_atom": 23, "magnetic_order": "none"}, "notes_on_the_results": {"notes": ["Without the coupling, neither edge is a threefold level that lies clear of the other bands, so no split-off energy is given.", "Spins at the valence edge: the band's two branches lie 34 meV apart. The edge is a valley away from the k-points at which time reversal makes them meet, so it has no linear coefficient. Of such points the band comes nearest to the edge at Γ, 53 meV lower, near which its branches part by 2αk, with α of 0.06 eV Å across [0 0 1] and under 0.05 along it.", "Spins at the conduction edge: the band's two branches lie within 1 meV of each other. Near Γ they have no splitting that is linear in k, or one with a coefficient under 0.05 eV Å."]}, "run_times": {"this_property": ["r²SCAN+SOC single point with band energies (9 atoms, 81 k-points, with a search for the band edges over many further k-points): 69 s on 16 vCPUs (Intel Xeon)."]}}